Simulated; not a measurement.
{"formula": "Au2TiAl", "space_group": "Fm-3m", "property": "orbital make-up of the electronic states", "method": {"name": "r²SCAN, with Löwdin's projections of the states", "program": "our DFT code", "known_error": "In our tests on 61 crystals, our DFT code and VASP agreed within 0.05 eV on a centre and 1 point on a share nine times in ten, but another choice of orbitals often changes a share by 10 to 60% of itself, and typically moves a centre by 0.1 eV, or by 0.3 for an early metal's d and 0.7 for a metal's p."}, "notes": ["Our DFT code projects the states on free atoms' orbitals, made orthogonal by Löwdin's method, and our own script averages over energy, so counts and shares are approximate.", "A shell's centre is the mean energy of the middle 80% of its filled states, over all its element's atoms, and its marks are the means around their 10% and 90% points. Its count includes its share of the bonds, so a formally empty shell has one too.", "Energies are from the Fermi level, and states are counted down to −12 eV, or −17 for Ti 3d and Al 3p. A shell may have gaps between its marks, so its centre is a mean and needn't be a level. Weight in a distant band can pull a mark far out, and the centre too.", "Densities of states are of both spins, and are converged to about 5%, except beside narrow peaks and in dips. Those at the Fermi level are averaged over about 0.1 eV, so beside a steep edge they take in its tail.", "The rest of the states lies in shells that aren't named, such as most elements' outer s, or in no orbital, as between the atoms. Most metals' empty p shells aren't projected on, so their neighbours' counts and shares take in part of that weight.", "These states are calculated without spin–orbit coupling, which would split Au 5d."], "structure": {"cell": {"a": 6.412}, "sites": [["Au", "8c", 0.25, 0.25, 0.25], ["Ti", "4a", 0, 0, 0], ["Al", "4b", 0.5, 0.5, 0.5]], "relaxed_in": "r²SCAN", "starting_structure": "a calculated one from the Materials Project"}, "values": {"filled_shells": {"Au 5d": {"electrons_per_atom": 9.6, "centre_eV": -5.74, "lower_mark_eV": -7.0, "upper_mark_eV": -4.0}, "Ti 3d": {"electrons_per_atom": 2.9, "centre_eV": -2.38, "lower_mark_eV": -6.5, "upper_mark_eV": -0.3}, "Al 3p": {"electrons_per_atom": 2.7, "centre_eV": -4.17, "lower_mark_eV": -7.7, "upper_mark_eV": -0.9}}, "states_at_the_fermi_level_per_eV_per_atom": 0.45, "mean_states_per_eV_per_atom_in_ranges_from_the_fermi_level": {"−1.5 to 0 eV": 0.44, "−0.3 to 0 eV": 0.34, "0 to 0.3 eV": 0.59, "0 to 1.5 eV": 1.05}, "shares_at_the_fermi_level_percent": {"Ti 3d": 66, "Al 3p": 12, "Au 5d": 9, "the rest": 12}, "states_at_the_fermi_level_per_eV_per_atom_of_its_element": {"Au 5d": 0.08, "Ti 3d": 1.19, "Al 3p": 0.22}}, "ground_state": {"method": "r²SCAN", "program": "our DFT code", "energy_above_hull_meV_per_atom": 38, "magnetic_order": "none"}, "notes_on_the_results": {"notes": ["Within 1.5 eV of the Fermi level the density of states, per eV and atom and averaged over about 0.1 eV, is highest (1.95) at +0.70 eV. It stays above half of that from +0.33 to +0.93 eV. Within 1.5 eV of the Fermi level it is lowest (0.32) at −0.25 eV."]}, "run_times": {"this_property": ["Our DFT code, r²SCAN single point with density of states (4 atoms, 10×10×10 k-mesh, 18×18×18 k-mesh for the density of states): 11 s on 4 vCPUs (AMD EPYC)."]}}